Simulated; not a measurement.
{"formula": "La2YRhO6", "space_group": "P2_1/c", "property": "point defect", "of": {"defect": "F on O's site", "site": ["O", "4e", 0.1536, 0.0382, 0.2612]}, "method": {"name": "r²SCAN supercell at one k-point, searched from several starting structures in PBEsol, corrected for its size, and set against HSE06's band edges", "program": "VASP 6.6.1, with our DFT code for the band edges and the permittivity, and pydefect 0.10.1 for the correction"}, "notes": ["F₂ and O₂ are taken as no richer than at 1000 K and 1 bar, and all else is at 0 K.", "The remaining notes are on the crystal's structure and ground state.", "In our tests on compounds of Rh, Ir, Pd, Pt or Au with oxygen or a halogen, the gap in r²SCAN was typically 30 to 50% narrower than HSE06's, which may itself be too wide."], "caution": "Some of these results are doubtful; see the notes after them.", "values": {"host_band_gap_eV": 3.63, "stable_charges": [1, 0, -1], "transition_levels": [{"charges": "+1/0", "above_valence_band_eV": 2.18, "below_conduction_band_eV": 1.45}, {"charges": "0/-1", "above_valence_band_eV": 2.96, "below_conduction_band_eV": 0.67}], "formation_energy_with_fermi_level_at_valence_band_top_eV": {"+1": 0.01, "0": 2.19, "-1": 5.14}, "formation_energy_with_fermi_level_in_mid_gap_eV": 1.82, "growth_for_these_energies": {"favours_the_defect": "most", "chemical_potentials_from_elements_at_0_K_eV": {"F": -4.18, "O": -1.83}, "in_equilibrium_with": ["the phases into which the crystal would decompose, in its place", "elemental Rh", "solid La₂O₃ from the Materials Project", "solid LaRhO₃ from the Materials Project", "solid LaOF from the Materials Project"]}, "unpaired_electrons": {"+1": 0, "0": 1, "-1": 0}, "capture_of_a_carrier": {"charge_before": 0, "captures": "hole", "zero_phonon_line_eV": 2.18, "relaxation_energy_eV": 1.26, "mean_phonon_energy_meV": 45, "huang_rhys_factor": 28.2, "classical_barrier_to_nonradiative_capture_eV": 0.17, "emission_peak_if_radiative_eV": 0.92, "emission_width_at_300_K_eV": 0.67}}, "structure": {"cell": {"a": 5.712, "b": 5.904, "c": 9.88, "beta": 124.25}, "sites": [["La", "4e", 0.2673, 0.0536, 0.7509], ["Y", "2a", 0, 0, 0], ["Rh", "2d", 0.5, 0, 0.5], ["O", "4e", 0.1536, 0.0382, 0.2612], ["O", "4e", 0.2649, 0.6949, 0.0554], ["O", "4e", 0.3678, 0.2098, 0.0563]], "relaxed_in": "r²SCAN", "starting_structure": "a calculated one from the Alexandria database"}, "ground_state": {"method": "r²SCAN", "program": "our DFT code", "energy_above_hull_meV_per_atom": 32, "magnetic_order": "none"}, "notes_on_the_results": {"notes": ["Charges from +1 to −1 were calculated, in a supercell of 80 atoms whose images lie 11.4 Å apart. There, at one mean-value k-point, away from Γ, VASP relaxed 14 defect structures with PBEsol, and then, with r²SCAN, the best at each charge that the defect held. A relaxation stops, often at its first step in the second functional, once it is predicted to gain under 4 meV more in the first or 8 meV in the second, and that gain is counted. One that runs out of steps may have up to 50 meV left. The size correction (after Kumagai and Oba) uses a static permittivity of 21 to 23 by axis. Of three sites it is on the one that is lowest at a charge of +1, by 0.06 and 0.06 eV in PBEsol. Its other charges were started only there, and on another site its levels may differ.", "Aligned by the mean electrostatic potential, HSE06's valence-band top lies 0.99 eV below r²SCAN's, and its conduction-band bottom 0.57 eV above r²SCAN's, whose gap is 2.07 eV with the supercell's settings. Unless it is said below, a deep level stays put while those edges move, so its depth changes by that edge's shift.", "At a charge of +1, it has 1 Rh at 2.16 Å, 1 Y at 2.32 Å and 2 La at 2.53 to 2.65 Å, where O had 1 Rh at 2.07 Å, 1 Y at 2.22 Å and 2 La at 2.40 to 2.51 Å. At a charge of 0, with one unpaired electron and 83% of the atoms' spin on one Rh, it has 1 Y at 2.22 Å, 2 La at 2.40 to 2.54 Å and 1 Rh at 2.45 Å, where O had 1 Rh at 2.07 Å, 1 Y at 2.22 Å and 2 La at 2.40 to 2.51 Å, and lies 0.4 Å off the site. At a charge of −1, it has 1 Y at 2.19 Å, 2 La at 2.28 to 2.44 Å and 1 O at 2.55 Å, where O had 1 Rh at 2.07 Å, 1 Y at 2.22 Å and 2 La at 2.40 to 2.51 Å (of which 1 Rh is now 2.81 Å away), and lies 1.0 Å off the site.", "These energies put the crystal 32 meV per atom above its competing phases of other formulas, so it is taken as level with them, which narrows the chemical potentials' range or fixes them.", "At a charge of 0 the defect can capture a hole from the valence-band top, which frees 2.18 eV. The atoms then move, by 2.7 amu^½ Å in mass-weighted distance, and give 1.26 eV to phonons, so the emission peaks at 0.92 eV. Of that relaxation, 0.22 eV is the correction for the cell's size, mostly for the ions' polarisation beyond it. The motion and its forces are only those within the cell. By the forces that set off that motion, the phonons' mean energy is 45 meV, and so the Huang–Rhys factor is 28. That makes the band 0.56 eV wide at half its height in the cold, and 0.67 eV at 300 K. The two states' parabolas cross 0.17 eV up, which is the classical barrier to capture without light. Any error in HSE06's gap passes into these energies. Stiff modes rule the phonons' mean energy, so the Huang–Rhys factor is a lower bound. The hole is taken from its band's edge, though by this method it first traps itself in this crystal, by 0.46 eV, which would lower the zero-phonon line by as much. In our tests in GaN, this method's emission peaks were 0.15 to 0.9 eV too low.", "By this method, the last electron at a charge of −1 is bound hardly more deeply, if at all, than one that traps itself in the perfect crystal, which gains 0.75 eV with its self-interaction avoided. So it may belong or pass to the host, and that charge may not be stable. Only the nearest neighbours are listed, so longer bonds may be left out. In such a compound of Rh, HSE06's gap may be too wide as well as too narrow, and the levels' depths err with it. The edges' error also passes into the formation energies of charged states, and of those with a shallow or localised carrier."], "on_the_method": {"known_error": "Twenty donors' levels were 0.15 eV from measured ones on average, but the seven deeper than 0.1 eV were 0.4 off and the worst 1.4; formation energies were 0.5 eV off for Schottky and Frenkel pairs, nearly all in halides, and a like calculation of neutral oxygen vacancies was 0.8 eV off."}}, "run_times": {"this_property": ["Our DFT code, r²SCAN single point (20 atoms, 36 k-points): 19 s on 4 vCPUs (Intel Xeon).", "Our DFT code, HSE06 single point with band energies (20 atoms, 36 k-points, bands at 6 k-points): 3.5 min on 16 vCPUs (Intel Xeon).", "Our DFT code, r²SCAN single point with band energies (20 atoms, 80 k-points, bands at 4 k-points): 24 s on 4 vCPUs (Intel Xeon).", "Our DFT code, r²SCAN DFPT Γ-point phonons, permittivity and Born charges with their ground state (20 atoms, 60 k-points, further k-points of its own for the field's response): 96 s on 16 vCPUs (Intel Xeon).", "pydefect, finite-size charge corrections, 15 runs: 1 to 3 s each on 4 vCPUs, summing to 29 s.", "Its runs, timed or not, include those on the perfect crystal, and any on an element, but not those behind its hull of competing phases."]}}